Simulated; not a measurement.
{"formula": "Ag6RhF12", "space_group": "R-3", "property": "magnetic moments under pressure", "method": {"name": "r²SCAN, from cells of slightly less and more volume with the shape and atoms relaxed, at 0 K", "program": "dft", "known_error": "In our tests of r²SCAN on three strongly magnetic metals, the net moment's fall with pressure was within 12% of the measured one in two of them, but three times too small in YFe₂, and in 29 crystals whose d ln m/d ln V was 1 or more, another meta-GGA found no magnetic order in half, and typically differed by a factor of two in the rest."}, "notes": ["The remaining notes are on the crystal's structure and ground state.", "Without a U, r²SCAN can turn an insulating oxide or halide with moments into a metal.", "r²SCAN can give a metal moments that are too large, or that the real one lacks, and can choose the wrong order."], "caution": "The crystal's structure or ground state is in some doubt; see the notes after the results.", "structure": {"cell": {"a": 9.972, "c": 9.629}, "sites": [["Ag", "18f", 0.0417, 0.253, 0.6531], ["Rh", "3a", 0, 0, 0], ["F", "18f", 0.0196, 0.2263, 0.3952], ["F", "18f", 0.048, 0.1842, 0.8917]], "relaxed_in": "r²SCAN", "starting_structure": "a calculated one from the Alexandria database"}, "values": {"log_moment_slope_with_log_volume": -0.02, "hydrostatic_bulk_modulus_GPa": 64.8}, "ground_state": {"method": "r²SCAN", "program": "dft", "energy_above_hull_meV_per_atom": 0, "magnetic_order": "ferromagnetic", "kind_of_order_is_decided_in_this_method": false}, "notes_on_the_results": {"notes": ["With 2% less and more volume (steps of 0.02 in ln V), and the shape and atoms relaxed, in the same magnetic order, the pressure changes by +1.37 and −1.22 GPa, which is a bulk modulus of 64.8 GPa. Each 1% of volume changes a by 0.31% and c by 0.39%.", "The integral of the spin density's size, which is 0.17 μB per atom, changes by +0.05% when squeezed and by −0.02% when stretched, so d ln m/d ln V is −0.02. The net moment doesn't change.", "The remaining notes are on the crystal's structure and ground state.", "The magnetic order is undecided, since the lowest states are too close to rank with confidence.", "The Rh ions lie on a symmetry axis and, by a rough count from the net moment, may have their d level partly filled, and no run started from a Jahn–Teller distortion that alternates from ion to ion. So r²SCAN could have missed a gap that needs such a distortion, or an order of the orbitals or charges."]}, "run_times": {"this_property": ["r²SCAN relaxation in a fixed cell, 5 runs (19 atoms, 320 k-points, spin-polarised): from 44 s (2 steps) to 1.7 min (5 steps) on 16 vCPUs (AMD EPYC), summing to 6.2 min."]}}